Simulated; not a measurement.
{"formula": "Ti2VCu", "space_group": "P4/mmm", "property": "optical response and colour of a metal", "method": {"name": "r²SCAN", "program": "dft", "known_error": "In our tests on 21 metals, its reflectance near 633 nm missed the measured one by 4 percentage points in the median, but by 19 to 28 in copper, TiN and AuAl₂, and in an earlier test by 38 in VN."}, "notes": ["The spectrum is that of independent particles, without local fields or spin–orbit coupling. The free electrons' damping isn't calculated, but taken as 0.1 eV. The transitions between bands are smeared by 0.1 eV, and their lifetimes, which would smooth peaks and dips, are left out.", "A reflectance is a flat surface's at normal incidence, and the colour is that of its mirror reflection in daylight. They and ε are means over polarisations. The film is free-standing and has that mean ε, and the sunlight is AM1.5G. The sphere is far smaller than the wavelength, and a value for a range is a mean over photon energy. The dip is the lowest clear local minimum from 390 to 750 nm, and its place is only rough.", "r²SCAN puts the filled d bands of Cu too high, so any transitions from them begin too low, in a true metal by some tenths of an eV. These are the figures of the magnetic order that is given, and can change much with that order. The plasma energy and colour can be far off if the moments are false.", "The lowest plasmon is taken as the first energy at which ε₁ rises through zero with an ε₂ under 2, or under 5 if that zero is sharp. The strongest peak of energy loss can lie far higher. Over 8 eV ε₁ often grazes zero, so the plasmon can be many eV wide, and another zero could have counted. Its energy hasn't been tested against measurement.", "The remaining notes are on the crystal's structure and ground state.", "A non-collinear magnetic order, of which none was calculated, may be lower.", "r²SCAN can give a metal moments that are too large, or that the real one lacks, and can choose the wrong order."], "caution": "The crystal's structure or ground state is in some doubt; see the notes after the results.", "values": {"unscreened_plasma_energy_of_free_electrons_eV": 2.54, "least_unscreened_plasma_energy_over_polarisations_eV": 2.41, "polarisation_of_plasmon_and_onset": "none, as they are those of the mean ε", "lowest_plasmon_eV": 15.37, "interband_onset_eV": null, "reflectance_percent": {"450 nm": 45, "550 nm": 52, "633 nm": 50, "650 nm": 50}, "permittivity_at_633_nm": {"ε1": 5.4, "ε2": 20}, "dip_in_reflectance": {"wavelength_nm": 460, "reflectance_percent": 45}, "interband_ε2": {"0.5 eV": 77, "0.75 eV": 48, "1 eV": 28, "1.25 eV": 21, "1.5 eV": 22, "2 eV": 20, "3 eV": 17, "5 eV": 8.5}, "colour_CIELAB": {"L*": 76, "a*": -2, "b*": 5, "C*": 5}, "sunlight_absorbed_by_an_opaque_piece_percent": 45, "daylight_through_a_10_nm_film_percent": 23, "width_of_hyperbolic_range_eV": 0.0, "absorption_of_a_small_sphere_in_water_um2_per_um3": {"400 to 700 nm": 13, "700 to 1350 nm": 5.8}, "mean_interband_ε2_from_800_to_2500_nm": 35}, "structure": {"cell": {"a": 3.163, "c": 6.044}, "sites": [["Ti", "2g", 0, 0, 0.2573], ["V", "1c", 0.5, 0.5, 0], ["Cu", "1d", 0.5, 0.5, 0.5]], "relaxed_in": "r²SCAN", "starting_structure": "a calculated one from the Alexandria database"}, "ground_state": {"method": "r²SCAN", "program": "dft", "energy_above_hull_meV_per_atom": 38, "magnetic_order": "ferrimagnetic", "kind_of_order_is_decided_in_this_method": false}, "notes_on_the_results": {"notes": ["The free electrons' plasma energy is 2.54 eV (2.6 across c and 2.4 along c). The mean ε₁ first rises through zero at 1.22 eV, but with an ε₂ of 22 that is too damped to count as a plasmon. The lowest zero that is sharp, or has little loss, is the plasmon at 15.37 eV.", "Up to 8 eV, the mean ε₂ of the transitions between bands has a local peak of 19 at 3.3 eV. It is already over 1 at 0.3 eV, the lowest energy that is looked at, so no onset is given. A clear window, in which it stays under 1 just above the plasmon, is looked for only where the plasmon lies under 5 eV.", "At 633 nm, depending on the polarisation, it reflects 49% across c and 52% along c, a contrast of 3 points.", "The absorption of a small sphere of it in water has no strong, clear peak between 0.5 and 5 eV, but rises to 62 μm² per μm³ by 5 eV. The sphere's plasmon needs ε₁ near −3.5 and a small ε₂.", "From 0.3 eV, the lowest energy that is looked at, to 0.49 eV, ε₁ is negative for one polarisation and positive for another, and that is the widest of several such stretches. But to count as hyperbolic it has to be larger in size than ε₂ in both, and no such range is 0.05 eV wide. Within that stretch it comes nearest at 0.32 eV, where ε is −72 + 156i across c and 33 + 125i along c.", "The remaining notes are on the crystal's structure and ground state.", "The magnetic order is undecided, since the lowest states are too close to rank with confidence.", "Against the structure on which the magnetic orders were first compared, the lowest one's relaxation strains the crystal by up to 1.3% and shifts atoms by up to 0.05 Å."]}, "run_times": {"this_property": ["r²SCAN single point with independent-particle optics (8 atoms, 1,944 k-points, 127 bands, k·p interpolation between the k-points, spin-polarised): 93 s on 16 vCPUs (AMD EPYC)."]}}